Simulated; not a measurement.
{"guest": "F", "face": "Ru(0001)", "about": "F in place of Ru, from the face inwards. That bears on whether it gathers at the face of a growing film of Ru, or is buried in it. The face was cut from the crystal with a = 2.71, c = 4.28 Å.", "method": "Plane-wave PAW DFT in VASP 6.6.1, with its usual datasets at 450 eV. rev-vdW-DF2 made the structures, from the proposals of the learned potential PET-MAD. RPBE, BEEF-vdW and r²SCAN+rVV10 are single points on those, with all lengths scaled to each one's own lattice. The face is an ideal one, in a small cell with no other defect, and energies are electronic unless they say otherwise. The slab is Ru54, 10.6 Å thick with its lowest 18 atoms held, in a cell of 0.57 nm² by 24.2 Å. Its k-mesh is 3×3 for structures and 4×4 shifted for energies, which are extrapolated from a Gaussian smearing of 0.2 eV, and have a dipole correction. The slab's runs have no spin, and each state was tested for a magnet from one start in rev-vdW-DF2. Against rev-vdW-DF2's, lengths are +0.9% in RPBE, +0.8% in BEEF-vdW, -0.3% in r²SCAN+rVV10. The guest is counted from HF less ½ H2, in the gas, and the atom that it replaces from solid Ru.", "search": "One Ru atom was replaced in each of 3 of its planes. At each site, PET-MAD relaxed 32 starts up to 1.5 Å off the site, and DFT the lowest one or two that stayed within 2.4 Å of it and left the other atoms on theirs. Any structure in which whole planes of the film had slid was set aside, even if lower, since these values are for the unfaulted film. The guest may be lower between the atoms, on top of the face, or where a neighbour has filled the site, none of which is sought here, and nor is any barrier.", "known_errors": ["Our check against measurements, mostly quoted ones, had only lone atoms in pure metals, with no halogen and only two on a lattice site. It added the interstitials' zero-point energies. For the deepest H's energy against the enthalpy of solution in the bulk, in 14 cases (H), rev-vdW-DF2 was off by a mean 0.11 eV (24% of their mean size), and by 21% in the changes between them, which met our mark. The first figure is 42% in RPBE, 52% in BEEF-vdW and 23% in r²SCAN+rVV10. For the face's state against the deepest, beside the enthalpy of segregation, in 15 cases (C, S, Si and H), rev-vdW-DF2 was off by a mean 0.29 eV (23% of their mean size), and by 56% in the changes between them, which missed our mark. The first figure is 25% in RPBE, 25% in BEEF-vdW and 30% in r²SCAN+rVV10. Those on a lattice site were off by 0.70 eV (50%) and 0.75 eV (79%), against measurements that we had marked beforehand as weak.", "In random samples, the differences between a case's states and tops moved by a mean 0.01 eV (1% of their mean size) and at most 0.10 eV, in 174 cases, with two more k-points each way in rev-vdW-DF2. Lone atoms' formation energies then moved by a mean 0.01 eV (1% of their mean size) and at most 0.14 eV, in 171 cases. The Bader charges' grid wasn't tested.", "Our DFT code, a second code with its own datasets, differed on the energies between states and tops by a mean 0.02 eV (1% of their mean size) and at most 0.14 eV, in 122 cases, and in r²SCAN+rVV10 by a mean 0.02 eV (1% of their mean size) and at most 0.15 eV, in 122 cases. It didn't repeat the formation energies.", "On lattice sites, a larger slab moved those differences in rev-vdW-DF2 by a mean 0.11 eV (13% of their mean size) and at most 0.53 eV, in 18 cases, and the formation energies by a mean 0.09 eV (5% of their mean size) and at most 0.59 eV, in 20 cases.", "Between the atoms, a larger slab moved those differences in rev-vdW-DF2 by a mean 0.08 eV (4% of their mean size) and at most 0.37 eV, in 9 cases, and the formation energies by a mean 0.05 eV (4% of their mean size) and at most 0.20 eV, in 9 cases.", "With three times the starts, on the same potential, 1 of 119 states and 1 of 15 tops were new or over 0.05 eV lower."], "sites": [{"site_under_the_outermost_atoms_Å": 0.0, "the_guest_lies": "beside or over the vacancy, rather than in it", "formation_energy_eV": {"rev-vdW-DF2": 0.78, "RPBE": 0.93, "BEEF-vdW": 0.69, "r²SCAN+rVV10": 0.68, "range": "0.25 eV, 32% of their mean size", "signs": "agree"}, "energy_over_that_at_4.2_Å_eV": {"rev-vdW-DF2": -3.57, "RPBE": -3.66, "BEEF-vdW": -3.58, "r²SCAN+rVV10": -3.63, "range": "0.09 eV, 2% of their mean size", "signs": "agree"}, "in_rev-vdW-DF2": {"move_off_the_site_Å": 2.15, "height_over_the_clean_face's_outermost_atoms_Å": 1.39, "nearest_neighbours_Å": {"Ru": [2.1, 2.1]}, "bader_charge_e": -0.63, "largest_move_of_a_film_atom_Å": 0.08, "it_and_its_neighbours_Å": "F 0.00 0.00 1.39; Ru -0.06 1.60 0.03; Ru 1.36 -0.85 0.03"}}, {"site_under_the_outermost_atoms_Å": 2.1, "the_guest_lies": "in the site", "formation_energy_eV": {"rev-vdW-DF2": 4.39, "RPBE": 4.65, "BEEF-vdW": 4.31, "r²SCAN+rVV10": 4.34, "range": "0.34 eV, 8% of their mean size", "signs": "agree"}, "energy_over_that_at_4.2_Å_eV": {"rev-vdW-DF2": 0.03, "RPBE": 0.07, "BEEF-vdW": 0.04, "r²SCAN+rVV10": 0.03, "range": "0.04 eV, of values near zero", "signs": "too near zero to tell"}, "in_rev-vdW-DF2": {"move_off_the_site_Å": 0.71, "height_over_the_clean_face's_outermost_atoms_Å": -2.76, "nearest_neighbours_Å": {"Ru": [2.18, 2.18, 2.18]}, "bader_charge_e": -0.66, "largest_move_of_a_film_atom_Å": 0.07, "it_and_its_neighbours_Å": "F 0.00 0.00 -2.76; Ru 1.40 -0.81 -4.21; Ru 0.00 1.62 -4.21; Ru -1.41 -0.81 -4.21"}}, {"site_under_the_outermost_atoms_Å": 4.2, "the_guest_lies": "in the site", "formation_energy_eV": {"rev-vdW-DF2": 4.35, "RPBE": 4.59, "BEEF-vdW": 4.27, "r²SCAN+rVV10": 4.31, "range": "0.32 eV, 7% of their mean size", "signs": "agree"}, "in_rev-vdW-DF2": {"move_off_the_site_Å": 0.66, "height_over_the_clean_face's_outermost_atoms_Å": -4.33, "nearest_neighbours_Å": {"Ru": [2.25, 2.25, 2.48, 2.48, 2.68, 2.68]}, "bader_charge_e": -0.69, "largest_move_of_a_film_atom_Å": 0.07, "it_and_its_neighbours_Å": "F 0.00 0.00 -4.33; Ru -1.41 1.75 -4.18; Ru 1.41 1.75 -4.18; Ru -1.36 0.12 -6.39; Ru 1.36 0.12 -6.39; Ru 1.36 0.13 -2.02; Ru -1.36 0.13 -2.02"}}], "run_times": ["a search with the learned potential PET-MAD, 4 runs (54 atoms): 44 to 79 s each on 16 vCPUs (AMD EPYC).", "rev-vdW-DF2 single point on a slab in our DFT code, 4 runs (54 atoms): 29 to 306 s each on 16 vCPUs (AMD EPYC, Intel Xeon).", "r²SCAN+rVV10 single point on a slab in our DFT code, 4 runs (54 atoms): 113 to 917 s each on 16 vCPUs (AMD EPYC, Intel Xeon)."]}